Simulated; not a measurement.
{"formula": "La2YScS4", "space_group": "P2/m", "property": "band gap", "method": {"name": "HSE06, without phonons or spin–orbit coupling", "program": "dft", "known_error": "In our tests HSE06 closed several narrow gaps, of up to 0.3 eV, and an optical one of 0.75 eV. A zero can also be false where the real crystal has a lower symmetry."}, "notes": ["The calculation keeps the crystal's symmetry, so it could miss a gap that needs orbitals or charges to order, or atoms to pair."], "values": {"band_gap_eV": 0.0}, "structure": {"cell": {"a": 6.804, "b": 3.929, "c": 7.052, "beta": 108.67}, "sites": [["La", "1a", 0, 0, 0], ["La", "1e", 0.5, 0.5, 0], ["Y", "1f", 0, 0.5, 0.5], ["Sc", "1g", 0.5, 0, 0.5], ["S", "2m", 0.2491, 0, 0.7228], ["S", "2n", 0.2686, 0.5, 0.2819]], "relaxed_in": "r²SCAN", "starting_structure": "a calculated one from the Alexandria database"}, "ground_state": {"method": "r²SCAN", "program": "dft", "energy_above_hull_meV_per_atom": 31, "band_gap_eV": 0.0, "magnetic_order": "none"}, "run_times": {"this_property": ["HSE06 single point with band energies (8 atoms, 80 k-points, bands at 11 k-points): 19 s on 16 vCPUs (AMD EPYC)."]}}